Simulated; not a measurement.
{"material": "ZrO2 with Gd on 6.25% of the cation sites and compensating vacancies on 1.56% of the O sites, as a (001) film at -3% biaxial strain", "wanted": "its permittivity, stiffness and piezoelectric constants", "series": ["Fluorite oxides with 2 Gd on cation sites and 1 anion vacancy, in a cell of 32 formula units, as a (001) film at -3% strain: the host changes", "ZrO2 with 2 X on cation sites and 1 anion vacancy, in a cell of 32 formula units, as a (001) film at -3% strain: the element X changes", "ZrO2 with 2 Gd on cation sites and 1 anion vacancy, in a cell of 32 formula units, as a (001) film: the strain changes"], "method": "Plane-wave PAW DFT in our DFT code, at 0 K, in a neutral periodic cell of 32 formula units, Zr30Gd2O63, with a smooth cutoff centred at 570 eV (510 in HSE06). Structures were searched with the learned potential PET-MAD, and relaxed on the forces of r²SCAN+rVV10. The cations are in one fixed quasi-random arrangement. Vacancies and guest anions are on the lowest sites that a search of each stress-free phase found. The search for the tetragonal phase leans against forms in which Hf and Zr lose their eighth bond, so such a form can lie lower. The film is a bulk cell with no surfaces, whose plane is held at this strain from the same composition's stress-free polar phase (positive is tensile). It can stretch and shear out of that plane. The other phases are clamped to that plane, each in the lowest of the orientations that fit it best. One that wasn't found may last in an orientation that fits less well. The 4f shell of Gd is held in the core. Values in r²SCAN, PBEsol and LDA are each relaxed again in that functional, on its own lattice. Gaps are between the last filled and the first empty level on four k-points that include Γ, after a search for lower electronic states, and HSE06's are on the r²SCAN+rVV10 structures. Optical permittivities and Born charges are by perturbation theory, on k-points that our DFT code refines. The ions' harmonic response, the stiffness and the Berry phases are by finite differences on the k-point (¼, ¼, ¼).", "definitions": "Permittivities are relative and at fixed strain, stiffnesses are at fixed field, and piezoelectric constants are the proper ones. All are those of one domain, with no part from moving walls, hopping defects or a change of phase. Axes 1, 2 and 3 are x, y and z, which lie along or near each cell's a, b and c. In the polar phase a is the long axis, and c points along the polarisation as counted from the fluorite structure. The tetragonal phase has a cell like the fluorite's, and its fourfold axis is that of its largest shift, which is usually a. d33f is along the normal of the film, with the plane across it clamped. A mean is a third of the trace. Stiffnesses are the slopes of the stress in the strained state, and C13 is that of σ3. The effective polar frequency is that at which one vibration with all the Born charges' strength would give the ions' part of the permittivity. The shifts are means along axis 3, for a field or a strain along it, and linearity is tested only there. Coordinations are Hoppe's effective ones.", "known_errors": ["Mean errors of r²SCAN+rVV10 against measurements at room temperature, with marks that were set beforehand: monoclinic and polar fluorites' static permittivity, 17% on 4 values (mark 25%); bulk yttria-stabilised zirconia's static permittivity, 21% on 4 values (mark 20%) and 44% on 1 change with doping, which misses; doped tetragonal and cubic films' static permittivity, 41% on 6 values (mark 25%), which misses; yttria-stabilised zirconia's optical permittivity, 9% on 1 value (mark 10%).", "For HfO2 and its alloys alone, the sizes were off by these amounts: static permittivity −31 to +145% (8 values).", "For ZrO2 and its alloys alone, the sizes were off by these amounts: static permittivity −11 to +27% (6 values); optical permittivity +9% (1 value).", "Laboratories differ by up to about half on these permittivities. Stiffnesses, piezoelectric constants, strained films and uncompensated vacancies weren't checked against measurements.", "Against denser k-meshes, in one or two doped cells, the semilocal permittivities, stiffnesses and e33 moved by 0.2% at most, and the shears' e by under 2%, but the one k-point splits tetragonal HfO2's two equal principal values by up to 6%.", "In 16 polar cells VASP, along our DFT code's patterns of shifts, differed on average by 2.9% in the ions' part of ε33, 3.7% in e33 and 0.6% in C33.", "In 3 doped hafnias, the standard deviation between two or three quasi-random arrangements was 0 to 2% in the monoclinic phase's mean static permittivity, 1 to 5% in the polar one's, 18 to 39% in the tetragonal one's and 7 to 43% in e33.", "In 5 doped zirconias, the standard deviation between two or three quasi-random arrangements was 0 to 1% in the monoclinic phase's mean static permittivity, 1 to 10% in the polar one's, 2 to 7% in the tetragonal one's and 3 to 32% in e33."], "doubts": ["Some of these results are doubtful; see the notes after them."], "phases": {"polar orthorhombic (Pca2₁)": {"mean_static_permittivity": {"r²SCAN+rVV10": 26.8, "r²SCAN": 28.8, "PBEsol": 28.1}, "static_permittivity_normal_to_the_film": {"r²SCAN+rVV10": 35.3, "r²SCAN": 39.1, "PBEsol": 36.4}, "static_permittivity_11_22_33": {"r²SCAN+rVV10": [19.8, 25.4, 35.3], "r²SCAN": [20.3, 26.9, 39.1], "PBEsol": [20.9, 27.0, 36.4]}, "mean_optical_permittivity": {"r²SCAN+rVV10": 5.0, "r²SCAN": 4.98, "PBEsol": 5.46}, "e33_C_per_m2": {"r²SCAN+rVV10": 0.27, "r²SCAN": 0.75, "PBEsol": 0.37}, "e31_C_per_m2": {"r²SCAN+rVV10": 1.12, "r²SCAN": 1.81, "PBEsol": 1.2}, "e32_C_per_m2": {"r²SCAN+rVV10": -2.16, "r²SCAN": -2.09, "PBEsol": -2.03}, "e15_C_per_m2": {"r²SCAN+rVV10": 0.29, "r²SCAN": 0.29, "PBEsol": 0.29}, "e24_C_per_m2": {"r²SCAN+rVV10": 1.22, "r²SCAN": 1.36, "PBEsol": 1.24}, "d33f_pm_per_V": {"r²SCAN+rVV10": 0.48, "r²SCAN": 1.58, "PBEsol": 0.74}, "C11_C22_C33_GPa": {"r²SCAN+rVV10": [406, 394, 436], "r²SCAN": [381, 395, 429], "PBEsol": [393, 383, 423]}, "C23_C13_C12_GPa": {"r²SCAN+rVV10": [168, 137, 217], "r²SCAN": [167, 125, 213], "PBEsol": [165, 135, 212]}, "C44_C55_C66_GPa": {"r²SCAN+rVV10": [72, 85, 129], "r²SCAN": [69, 82, 127], "PBEsol": [67, 79, 123]}, "gap_eV": {"r²SCAN+rVV10": 4.06, "r²SCAN": 4.08, "PBEsol": 3.58, "HSE06": 5.16}, "lattice_constants_A": {"r²SCAN+rVV10": [5.118, 4.935, 5.233], "r²SCAN": [5.133, 4.946, 5.243], "PBEsol": [5.104, 4.924, 5.221]}, "no_value": {"LDA": "It relaxed to a structure nearer to the tetragonal phase. It ended 0.14 Å rms from the pure tetragonal phase, with 0 atoms over 0.7 Å from its sites, and 11% of the way to the polar phase."}, "what_explains_them_in_r²SCAN+rVV10": {"angles_deg": [89.4, 89.5, 90.0], "volume_per_cation_site_A3": 33.04, "density_g_per_cm3": 6.374, "by_element": {"Gd": {"coordination": 7.0, "bond_A": 2.312, "bader_charge_e": 2.21, "mean_born_charge_e": 4.09, "shift_against_O_pm_per_MV_per_cm": 1.46, "shift_against_O_pm_per_percent_of_strain": -0.79}, "Zr": {"coordination": 6.7, "bond_A": 2.121, "bader_charge_e": 2.68, "mean_born_charge_e": 5.37, "shift_against_O_pm_per_MV_per_cm": 1.3, "shift_against_O_pm_per_percent_of_strain": -0.16}, "O": {"coordination": 3.4, "bond_A": 2.126, "bader_charge_e": -1.35, "mean_born_charge_e": -2.68}}, "mean_stress_in_the_plane_GPa": -14.2, "anions'_mean_polar_shift_A": 0.263, "vacancies'_and_guest_anions'_sites": [{"what": "anion vacancy", "bonded_sites": ["Zr", "Zr", "Zr"], "nearest_dopant_A": 4.3}], "effective_polar_frequency_per_cm": 293, "ions'_part_of_the_permittivity_33": {"linear": 30.2, "between fields of ±1 MV/cm": 31.3}, "with_the_ions_clamped": {"e33_C_per_m2": 0.66, "C33_GPa": 462}, "ions'_part_of_e33_C_per_m2": {"linear": -0.38, "between strains of ±0.5%": -0.38}}}, "tetragonal (P4₂/nmc)": {"orientation": "It has its fourfold axis along the film's normal.", "mean_static_permittivity": {"r²SCAN+rVV10": 34.1, "r²SCAN": 37.9, "PBEsol": 36.0, "LDA": 30.9}, "static_permittivity_normal_to_the_film": {"r²SCAN+rVV10": 20.4, "r²SCAN": 20.1, "PBEsol": 22.1, "LDA": 23.0}, "static_permittivity's_principal_values": {"r²SCAN+rVV10": [20.4, 39.8, 42.1], "r²SCAN": [20.1, 44.9, 48.7], "PBEsol": [22.1, 42.2, 43.8], "LDA": [23.0, 34.4, 35.4]}, "mean_optical_permittivity": {"r²SCAN+rVV10": 5.05, "r²SCAN": 5.02, "PBEsol": 5.52, "LDA": 5.53}, "gap_eV": {"r²SCAN+rVV10": 4.34, "r²SCAN": 4.34, "PBEsol": 3.88, "LDA": 3.89, "HSE06": 5.46}, "lattice_constants_A": {"r²SCAN+rVV10": [5.118, 4.935, 5.236], "r²SCAN": [5.133, 4.946, 5.262], "PBEsol": [5.104, 4.924, 5.21], "LDA": [5.059, 4.891, 5.146]}, "share_of_Hf_and_Zr_with_eight_bonds_of_those_that_vacancies_allow": {"r²SCAN+rVV10": 0.99, "r²SCAN": 0.95, "PBEsol": 0.99, "LDA": 0.99}, "what_explains_them_in_r²SCAN+rVV10": {"volume_per_cation_site_A3": 33.06, "density_g_per_cm3": 6.371, "by_element": {"Gd": {"coordination": 7.7, "bond_A": 2.323, "bader_charge_e": 2.21, "mean_born_charge_e": 4.06, "shift_against_O_pm_per_MV_per_cm": 0.49}, "Zr": {"coordination": 6.7, "bond_A": 2.142, "bader_charge_e": 2.69, "mean_born_charge_e": 5.44, "shift_against_O_pm_per_MV_per_cm": 0.56}, "O": {"coordination": 3.4, "bond_A": 2.151, "bader_charge_e": -1.35, "mean_born_charge_e": -2.72}}, "mean_stress_in_the_plane_GPa": -8.9, "anions'_mean_tetragonal_shift_along_a_b_c_A": [0.05, 0.01, 0.22], "vacancies'_and_guest_anions'_sites": [{"what": "anion vacancy", "bonded_sites": ["Zr", "Zr", "Zr", "Zr"], "nearest_dopant_A": 4.2}], "effective_polar_frequency_per_cm": 255, "ions'_part_of_the_permittivity_33": {"linear": 15.5, "between fields of ±1 MV/cm": 15.5}}}, "monoclinic (P2₁/c)": {"orientation": "It has its long axis (when stress-free) along the film's normal and its twofold axis in the film's plane.", "mean_static_permittivity": {"r²SCAN+rVV10": 19.4, "r²SCAN": 19.0, "PBEsol": 19.3, "LDA": 18.9}, "static_permittivity_normal_to_the_film": {"r²SCAN+rVV10": 16.6, "r²SCAN": 16.5, "PBEsol": 16.9, "LDA": 16.7}, "static_permittivity's_principal_values": {"r²SCAN+rVV10": [16.5, 19.8, 22.0], "r²SCAN": [16.2, 19.7, 21.1], "PBEsol": [16.8, 19.8, 21.3], "LDA": [16.7, 19.0, 20.9]}, "mean_optical_permittivity": {"r²SCAN+rVV10": 4.82, "r²SCAN": 4.79, "PBEsol": 5.23, "LDA": 5.24}, "gap_eV": {"r²SCAN+rVV10": 4.11, "r²SCAN": 4.13, "PBEsol": 3.63, "LDA": 3.62, "HSE06": 5.21}, "lattice_constants_A": {"r²SCAN+rVV10": [5.118, 4.935, 5.467], "r²SCAN": [5.133, 4.946, 5.498], "PBEsol": [5.104, 4.924, 5.475], "LDA": [5.059, 4.891, 5.415]}, "what_explains_them_in_r²SCAN+rVV10": {"angles_deg": [97.0, 90.2, 90.0], "volume_per_cation_site_A3": 34.27, "density_g_per_cm3": 6.147, "by_element": {"Gd": {"coordination": 6.6, "bond_A": 2.278, "bader_charge_e": 2.19, "mean_born_charge_e": 3.99, "shift_against_O_pm_per_MV_per_cm": 0.48}, "Zr": {"coordination": 6.4, "bond_A": 2.11, "bader_charge_e": 2.67, "mean_born_charge_e": 5.28, "shift_against_O_pm_per_MV_per_cm": 0.45}, "O": {"coordination": 3.3, "bond_A": 2.118, "bader_charge_e": -1.34, "mean_born_charge_e": -2.64}}, "mean_stress_in_the_plane_GPa": -12.5, "vacancies'_and_guest_anions'_sites": [{"what": "anion vacancy", "bonded_sites": ["Zr", "Zr", "Zr"], "nearest_dopant_A": 3.4}], "effective_polar_frequency_per_cm": 350, "ions'_part_of_the_permittivity_33": {"linear": 11.9, "between fields of ±1 MV/cm": 11.9}}}}, "changes": {"from": "ZrO2 with Gd on 6.25% of the cation sites and compensating vacancies on 1.56% of the O sites, as a (001) film at 0% biaxial strain", "the polar phase's static permittivity normal to the film": {"r²SCAN+rVV10": 3.9, "r²SCAN": 7.5, "PBEsol": 4.9, "methods_agree_on_the_sign": "yes"}, "the polar phase's e33, in C/m²": {"r²SCAN+rVV10": 1.51, "r²SCAN": 1.78, "PBEsol": 1.53, "methods_agree_on_the_sign": "yes"}, "the polar phase's d33 with its plane clamped, in pm/V": {"r²SCAN+rVV10": 3.8, "r²SCAN": 4.34, "PBEsol": 3.94, "methods_agree_on_the_sign": "yes"}, "the monoclinic phase's static permittivity normal to the film, with its long axis (when stress-free) along the film's normal and its twofold axis in the film's plane": {"r²SCAN+rVV10": 0.1, "r²SCAN": -0.4, "PBEsol": -0.2, "LDA": 0.6, "methods_agree_on_the_sign": "no"}}, "r²SCAN+rVV10_structure_of_the_polar_phase": {"cell_A": [[10.237, 0.0, 0.0], [0.0, 9.87, 0.0], [0.095, 0.104, 10.465]], "fractional_positions": {"Gd": "0.9948 0.9908 0.9868; 0.7615 0.4973 0.7500", "Zr": "0.9823 0.9927 0.4956; 0.0005 0.7619 0.7370; 0.0162 0.7597 0.2468; 0.9870 0.4902 0.0021; 0.9840 0.4866 0.4973; 0.0130 0.2578 0.7481; 0.0172 0.2614 0.2493; 0.7591 0.9906 0.7445; 0.7694 0.9913 0.2473; 0.7292 0.7623 0.0065; 0.7302 0.7606 0.4988; 0.7652 0.4925 0.2487; 0.7364 0.2603 0.0034; 0.7332 0.2574 0.4963; 0.4854 0.9965 0.0024; 0.4809 0.9894 0.5030; 0.5081 0.7613 0.7593; 0.5156 0.7612 0.2574; 0.4915 0.4990 0.9993; 0.4884 0.4895 0.5023; 0.5193 0.2546 0.7520; 0.5164 0.2592 0.2497; 0.2611 0.9871 0.7506; 0.2655 0.9918 0.2523; 0.2484 0.7572 0.0115; 0.2325 0.7568 0.5005; 0.2692 0.4747 0.7424; 0.2693 0.4905 0.2563; 0.2358 0.2634 0.0055; 0.2337 0.2544 0.4974", "O": "0.8541 0.8424 0.8628; 0.8747 0.8531 0.6162; 0.8687 0.8510 0.3722; 0.8789 0.8464 0.1255; 0.9558 0.5895 0.8228; 0.8267 0.5960 0.5593; 0.9365 0.5862 0.3124; 0.8180 0.5882 0.0640; 0.8784 0.3430 0.8788; 0.8828 0.3474 0.6186; 0.8674 0.3551 0.3733; 0.8815 0.3551 0.1272; 0.9367 0.0746 0.7863; 0.8076 0.0819 0.5571; 0.9359 0.0887 0.3171; 0.8143 0.0900 0.0705; 0.6147 0.8968 0.8759; 0.6231 0.8900 0.6283; 0.6176 0.8975 0.3778; 0.6300 0.8994 0.1273; 0.6359 0.6428 0.8596; 0.5748 0.6475 0.5963; 0.6816 0.6585 0.3300; 0.5702 0.6566 0.0937; 0.6116 0.3852 0.8797; 0.6283 0.3863 0.6189; 0.6180 0.3961 0.3720; 0.6329 0.3986 0.1242; 0.6870 0.1582 0.8220; 0.5646 0.1544 0.5721; 0.6847 0.1619 0.3152; 0.5650 0.1640 0.0710; 0.3674 0.8654 0.8824; 0.3751 0.8481 0.6283; 0.3664 0.8549 0.3780; 0.3869 0.8567 0.1288; 0.3697 0.6182 0.8430; 0.3220 0.5881 0.5765; 0.4322 0.5939 0.3347; 0.3264 0.5934 0.0888; 0.3722 0.3553 0.8711; 0.3801 0.3493 0.6266; 0.3710 0.3528 0.3771; 0.3850 0.3570 0.1240; 0.4292 0.0895 0.8177; 0.3127 0.0862 0.5746; 0.4337 0.0897 0.3245; 0.3179 0.0919 0.0744; 0.1298 0.8460 0.8602; 0.1264 0.8958 0.6193; 0.1174 0.8941 0.3735; 0.1420 0.8902 0.1269; 0.0773 0.6480 0.5858; 0.1817 0.6573 0.3277; 0.0751 0.6593 0.0651; 0.1270 0.3997 0.8734; 0.1310 0.3888 0.6235; 0.1201 0.3944 0.3755; 0.1355 0.4034 0.1273; 0.1715 0.1450 0.8375; 0.0644 0.1601 0.5653; 0.1853 0.1605 0.3229; 0.0720 0.1707 0.0798"}}, "notes_on_the_results": {"doubts": ["The methods disagree widely on the polar phase's e33, in C/m²: from 0.27 to 0.75.", "In r²SCAN+rVV10, r²SCAN and LDA the monoclinic cell lies 25 to 35% of the way from the pure phase to the tetragonal phase, so its permittivity can be far from an undistorted one's."]}, "run_times": ["one phase's search with PET-MAD, and its r²SCAN+rVV10 relaxations in our DFT code, 3 runs (95 atoms): 786 to 901 s each on 4 vCPUs (AMD EPYC).", "one phase's search with PET-MAD, and its r²SCAN+rVV10 relaxations in our DFT code, 3 runs (95 atoms): 979 to 1,128 s each on 8 vCPUs (AMD EPYC).", "one phase's r²SCAN+rVV10 relaxations in our DFT code as a clamped film, with starts and steps from PET-MAD, 3 runs (95 atoms): 441 to 1,548 s each on 8 vCPUs (Intel Xeon).", "r²SCAN+rVV10 relaxations and responses to fields and strains, for 3 phases, in our DFT code (95 atoms): 5,266 s on 16 vCPUs (AMD EPYC 9755).", "the phases relaxed again in r²SCAN, in our DFT code, with steps from PET-MAD (95 atoms): 328 s on 8 vCPUs (AMD EPYC).", "r²SCAN relaxations and responses to fields and strains, for 3 phases, in our DFT code (95 atoms): 2,501 s on 16 vCPUs (AMD EPYC).", "the phases relaxed again in PBEsol, in our DFT code, with steps from PET-MAD (95 atoms): 230 s on 8 vCPUs (Intel Xeon).", "PBEsol relaxations and responses to fields and strains, for 3 phases, in our DFT code (95 atoms): 2,265 s on 16 vCPUs (AMD EPYC 9755).", "the phases relaxed again in LDA, in our DFT code, with steps from PET-MAD (95 atoms): 401 s on 8 vCPUs (Intel Xeon).", "LDA relaxations and responses to fields and strains, for 2 phases, in our DFT code (95 atoms): 581 s on 16 vCPUs (AMD EPYC).", "HSE06 single points in our DFT code, with a search for lower electronic states (95 atoms): 643 s on 16 vCPUs (AMD EPYC)."]}